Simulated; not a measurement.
{"film": "RuAl", "face": "RuAl(100)", "precursor": "RuCl4", "co_reactants": ["Al(CH3)2Cl", "H2"], "about": "A calculated cycle of thermal atomic layer deposition (ALD), in growth on one face of the film itself, so it says nothing of nucleation on another material. Its values are calculated, and use a measurement only where they say so. The precursor and the process may never have been tried, and volatility wasn't calculated. * marks an adsorbed species, (g) a gas and (s) a solid. Formulas show which atoms are joined, and no multiple bonds.", "caveat": "In rev-vdW-DF2's tests of this slab with Cl, CO and an adatom, a finer k-mesh than the energies' moved an energy of adsorption by up to 0.02 eV (0.9%), a wider cell (where the site was the same) by 0.02 eV (0.9%), and more held layers by 0.02 eV (1.2%), where the percentages are of those energies' mean size.", "series": ["Thermal ALD on RuAl(100) with Al(CH3)2Cl and then H2, in which the metal's precursor changes", "Thermal ALD on RuAl(100) from RuCl4, in which the co-reactant changes", "Thermal ALD from RuCl4 and Al(CH3)2Cl and then H2, in which the film or its face changes"], "conditions": "RuCl4 at 10 Pa for 2 s, then Al(CH3)2Cl at 100 Pa for 10 s, then H2 at 100 Pa for 10 s, each followed by 5 s in vacuum. Single RuCl4 units are in equilibrium with larger molecules, which are taken to land as such units with no barrier. Single Al(CH3)2Cl units are in equilibrium with larger molecules, which are taken to land as such units with no barrier.", "method": {"slab": "The slab was cut from the crystal at rev-vdW-DF2's lattice (a = 2.993 Å), and is 8.8 Å thick, with its lowest 57% of atoms held and Al outermost. In rev-vdW-DF2 it had the lowest surface energy of 8 endings of 5 low-index faces that aren't polar, each in its smallest cell, at chemical potentials midway between those of the film's equilibria with its two neighbouring solids.", "dft": "Plane-wave PAW DFT in our DFT code. Each adsorbed fragment and each step was calculated alone on a slab about 11 to 14 Å wide. Learned potentials proposed poses and paths, and rev-vdW-DF2 gave the structures and the adsorbates' harmonic vibrations. r²SCAN+rVV10, optB88-vdW and RPBE are single points on those. optB88-vdW is close kin to rev-vdW-DF2, so their agreement shows little. RPBE has no dispersion, and can leave a molecule unbound on those structures, which acts as a false barrier to its landing, so its kinetics means little for bulky precursors.", "network": "The steps were listed by rule: the loss of each ligand, the scissions of small fragments, chosen transfers of H and of ligands, and the ways to volatile products. A step outside that list may be faster. A metal complex or silane that any of our cycles doses is taken only in the pose in which it lands, even where a step makes it on the face. Some have a form that is lower by 0.2 to about 2 eV, so such a step can be far too slow. No step here joins C* to C2*, which can matter. The co-reactant by itself runs on all this cycle's steps, which depend on the precursor's ligands, so its own deposit, and whether growth counts as self-limited, can differ greatly between cycles on one face.", "rates": "Harmonic transition-state theory, on the adsorbates' own modes less a saddle's lowest, with those under 50 cm⁻¹ raised to that, and ideal gases with their full entropy. There's no tunnelling, and equivalent paths count once. Diffusion and a molecule's landing in its adsorbed state are assumed to have no barrier. An atom joins or leaves a solid, with no barrier, as a bare adatom. On a flat face a lone one usually lies well above the solid, so the last ligand may leave more easily at a real step or island. A metal atom can also do so with one of the face's O, as at a kink, and in a further run with one halogen. Either can give etching, which may or may not be real. Where DFT's layers of a compound film's own elements, or of Al or Zn, gather into islands, atoms also pass straight between those and the solids, which can speed etching as well as growth, though a step's values are a lone adatom's. Other atoms first have to leave theirs.", "simulation": "Our own mean-field rate equations, with 15 sites a nm² and nothing fitted to measurements, ran from the clean face for up to 100 cycles. Residues can go on building up for thousands, so even a growth that isn't marked as still changing may later fall, or stop. By-products never return, one with a metal, Si or B but no C or H leaves no faster than its vapour pressure in that functional allows (where it isn't also a reactant, and the calculated solids and 100 Pa of O2 can make it up; RPBE's is often many powers of ten above the others', and can give false etching), and the face keeps its structure. In a cycle, residues stay on top and block the face, and a solid that their chemical potentials favour is only noted. The precursor was also run by itself, on the steps that all its cycles on this face share, and once more with its metal's carbides, nitrides, oxides and phosphides free to grow and one atomic layer of the film within reach. Any carbon of its own can also become graphite, with no barrier, in a third such run, and in no other. In those three its own O, and its N except on a nitride, are crowded as its other fragments are. No other solid has a surface of its own, so the model can miss the growth of an oxide that ends a real window. The cycles ended sooner only where they repeated exactly, or were very slow to integrate. Any others are marked as still changing if their deposit varied by over 5% plus 0.005 atoms a nm² in the last 30, unless they swing. A swing's mean can depend on the time steps. The metal and each calculated compound of the film's two elements can grow, with no barrier to nucleation or to mixing, though a bare metal atom reaches a compound only through its pure solid, and one atomic layer of the earlier film can react in each cycle, or in the whole of a reactant's run by itself. Many windows rest on that depth. Bare foreign adatoms that are under 1e-20 a site name no solid, unless the face also holds islands of them, or bare carbon chains. A gas whose solids weren't calculated is assumed to have another halide's vapour pressure: RuCl3 takes RuI3's. In rev-vdW-DF2 at 300 °C, 37 pairs of one metal's like chlorides, bromides and iodides, of which at least one was under 100 Pa, differed by a mean 0.8 powers of ten (6% of the free energy of vaporisation), and Mo's and Rh's fluorides by up to 4.", "crowding": "A fragment's binding weakens as in DFT's layers of it, or of one with the same two or more atoms other than H, and steeply beyond the densest, which a small cell can make too sharp for a large ligand. Any other, and NH3, is raised by the layer's spreading pressure times its van der Waals footprint, and if it's volatile by at most its binding. Any attraction in DFT's layers is left out, unless single atoms gather into islands. A gas with a calculated vapour pressure counts as volatile above 1e-4 Pa, a sharp switch that can itself start or stop the growth. Only this cycle's own layers lend their curves, so another cycle on this face may crowd the same fragment differently. A molecule that may lie on top of the layer takes almost no room, so one that evaporates slowly can pile up past a layer. A metal complex's saddle is raised as its reactants are, and any other by the mean of its two sides. There are no hydrogen bonds between unlike species, so NH3 and H2O are hindered too much. In 5678 of our rev-vdW-DF2 calculations of a fragment or a saddle in a layer of another, made after this rule was chosen, the mean rise was 0.52 eV, and 0.80 eV by this rule, whose mean error was 0.50 eV (77% of the rises' mean size). 40% of those layers were of O, CO, Cl or F, and 75% on pure metals. A full layer can jam, since a step's products need their whole size in it, which can give a false lack of growth. Growth can be very sensitive to those sizes: making one residue 7% smaller cut one cycle's a hundredfold, and giving fragments that differ only in H their own sizes, in place of one, moved some onsets by over 200 K, in several functionals alike. The model also assumes that H crowds only H, that bare metal atoms crowd only each other, that a co-reactant's own O, N, halogen, Si, B, Al or Zn species crowd only each other (but for O beside a halide or oxide precursor), and that all the rest crowd each other. In DFT's layers those groups do crowd each other. The assumption stands in for a real layer's defects and for reactions on top of it, so the groups' amounts can add up to more than a real face holds. One further run has a single group."}, "checks_against_measurements": ["This model missed our pass mark against published processes (70% of each outcome right, and temperatures within 50 K, better than guessing their median and 75% in order). So did an earlier version, whose cases guided its changes. It ran at its own doses, on flat faces, and is fitted to no case, but wasn't built blind to any. Growth counted, self-limited or not, at any temperature that the paper tried, unless one foreign solid stayed favoured. The figures are rev-vdW-DF2's. Its new cases are too few for a pass. Of 6 processes that grew the metal, it grew it in 3, but all of those are just old cases with one more dose. In 6 that grew an oxide or a nitride, it grew no metal, but nothing else either. For 7 precursors, its temperatures of decomposition were a mean 219 K from the published ones (42% of the absolute temperature; +162 K with its sign), or 120 K (23%; +40 K) if their carbon can become graphite, against 85 K for guessing their median. Many of the published ones are only upper bounds, and one is disputed. On the old cases, which are no test of the changes, it grew the metal in 19 of the 24 that did (RPBE in 4, and rev-vdW-DF2 in 2 if every adsorbate crowds every other), and wrongly in 3 of the 11 that didn't. It was off by 78 K (16%; +58 K) in 18 lowest reported temperatures of growth, against 47 K for guessing, and by 267 K (50%; +255 K) in 8 of decomposition, or 126 K (24%; +37 K) with graphite, against 86 K. Temperatures outside 50 to 650 °C count as those ends, and without graphite 9 of the 15 precursors didn't decompose below 650 °C. Most of the processes that grew the metal burn the ligands of Ru, Rh or Ir, and none confirms the model's growth from a chloride, or of a silicide or an aluminide.", "Against the tabulated enthalpies of 26 whole reactions of 12 precursors (halides, carbonyls and RuO₄), for each molecule of precursor, the mean absolute error was 1.57 eV (47% of the mean size) in rev-vdW-DF2, 1.59 (47%) in r²SCAN+rVV10, 1.94 (57%) in optB88-vdW and 1.76 (52%) in RPBE. Every one was too far uphill in every method, so the methods' spread doesn't show this error. VASP repeated three of them in all but RPBE, and was a further 0.05 to 0.36 eV uphill (2% to 13% of the error). In rev-vdW-DF2, 93 differences between them of over 0.3 eV (5.1 on average) were 15% off, and 95% had the right sign. So rev-vdW-DF2 missed our pass mark (0.5 eV and 15%). For 3 that burn two precursors' ligands, the mean absolute error was 5.53 eV (8.9% of the mean size) in rev-vdW-DF2, 4.46 (7.1%) in r²SCAN+rVV10, 5.67 (9.1%) in optB88-vdW and 4.88 (7.8%) in RPBE. So rev-vdW-DF2 missed our pass mark (the same).", "Against 15 barriers of small molecules on Ru, Rh, Ir and NiAl, derived from measurements (three are those of functionals that match molecular beams, one of them RPBE), the mean absolute error was 0.41 eV (46% of the mean size) in rev-vdW-DF2, 0.50 (55%) in r²SCAN+rVV10, 0.35 (39%) in optB88-vdW and 0.16 (18%) in RPBE. On average rev-vdW-DF2 put the 7 from the gas 0.56 eV (77%) too low, the 5 splittings on the surface 0.29 eV (31%) too low and the 3 recombinations 0.28 eV (22%) too high. In rev-vdW-DF2, 29 differences between them of over 0.2 eV (0.87 on average) were 58% off, and 86% had the right sign. So rev-vdW-DF2 missed our pass mark (0.2 eV and 25%, with differences under 50% off and 85% right in sign). RPBE met it. Trends between faces are barely tested. No measured case had a halogen, a precursor or a large ligand, or was on Mo or a silicide.", "Against 9 binding energies of H, O and small molecules on Ru, Rh and Ir, derived from measurements, the mean absolute error was 0.33 eV (29% of the mean size) in rev-vdW-DF2, 0.49 (43%) in r²SCAN+rVV10, 0.33 (29%) in optB88-vdW and 0.29 (25%) in RPBE. In rev-vdW-DF2, all of them were too strong. RPBE's error is mostly that of NH₃ and two alkanes, which it binds too weakly or not at all. In rev-vdW-DF2, 7 differences between them of over 0.2 eV (0.61 on average) were 25% off, and 100% had the right sign. So rev-vdW-DF2 missed our pass mark (0.2 eV and 25%, with differences under 50% off and 85% right in sign). Trends between faces are barely tested. No measured case had a halogen, a precursor or a large ligand, or was on Mo or a compound."], "this_network": {"fragments": 47, "steps": {"with a saddle": 66, "with no saddle on their lowest proposed path": 2, "with an estimated top": 5, "dropped, since a fragment of theirs falls apart by itself": 1, "left out for want of a value": 1}, "layers": 11, "left_out": ["RuCl* + H* → Ru* + HCl*"]}, "how_steps_are_given": "Each functional's list is the reaction energy and the barrier (electronic, in eV), and log10 of the rate constant per second at 200, 300 and 400 °C. All are for the bare face, and count from reactants that lie apart, so crowding changes them. A rate is the constant times each reactant's coverage, and a landing's is for one site at its dose's pressure. The bonds and the prefactor are rev-vdW-DF2's, and the prefactor goes with the electronic barrier at 300 °C. The lists of fastest steps rank only scissions, chosen transfers and desorption, and not additions or most other reverse steps, which may be faster.", "cycle": {"simulation": "rev-vdW-DF2's at 300 °C", "outcome": "self-limited growth", "its last cycle's balance for each Ru atom, to two figures, without traces but with side reactions, which an endless supply of gas can make huge": "RuCl4(g) + 32 [Al(CH3)2Cl]2(g) + 3300 Al(CH3)2Cl(g) → 0.35 Ru2Al3(s) + 0.024 RuAl2(s) + 0.27 RuAl(s) + 1700 Al(CH3)3(g) + 0.053 AlH(CH3)2(g) + 1700 Al(CH3)Cl2(g) + 0.64 Cl2(g) + 6.9 CH3(g)", "doubt": "For its gases to leave at 300 °C, the model's crowding has to weaken their binding: Cl2's by at least 3.7 eV. On a real face they may stay, or react in another way.", "route": "One closed route along that cycle's net flows, for one unit of Ru2Al3. Others run beside it, so its net reaction needn't be the balance. On balance this route takes up no H2.", "net": {"reaction": "2 RuCl4(g) + 7 [Al(CH3)2Cl]2(g) → Ru2Al3(s) + 11 Al(CH3)Cl2(g) + 17 CH3(g)", "electronic energy, and free energy at 200, 300 and 400 °C with each gas at 1 bar, in eV": {"rev-vdW-DF2": [24.71, 9.15, 6.33, 3.54], "r²SCAN+rVV10": [22.28, 6.71, 3.89, 1.1], "optB88-vdW": [25.01, 9.45, 6.63, 3.83], "RPBE": [20.9, 5.33, 2.51, -0.28]}, "agreement": "The functionals agree on the sign at 300 °C, where they differ by up to 4.12 eV, or 85% of its mean size.", "by_other_methods": {"about": "Enthalpy at 298 K, partly from measurement. The gases and the solid's free atoms are in each method, in Gaussians, with rev-vdW-DF2's vibrations. The atoms condense by their elements' measured enthalpies of sublimation (CRC Handbook, 2000), and a compound forms from its elements in rev-vdW-DF2. It has no spin–orbit coupling, whose lowering of a heavy atom would put deposition further downhill. No rate or simulation uses it. Against the tabulated enthalpies of 12 reductions of gaseous halides and oxides by H₂, the mean absolute error was 0.46 eV (20% of the mean size) in ωB97M-V, 0.55 (23%) in ωB97M(2) and 0.35 (15%) in CCSD(T). So ωB97M-V missed our pass mark (0.5 eV and 15%). On the 26 reactions by which the slabs' methods were checked, the mean absolute error was 0.72 eV (21% of the mean size) in ωB97M-V, 0.85 (25%) in ωB97M(2) and 0.32 (9.4%) in CCSD(T). On the 3 that burn ligands, the mean absolute error was 1.68 eV (2.7% of the mean size) in ωB97M-V, 1.68 (2.7%) in ωB97M(2) and 0.32 (2.1%) in CCSD(T) (on the 1 that gave a value). No scored case had Rh or Ir.", "enthalpy_at_25_°C_eV": {"CCSD(T)": 20.88, "ωB97M-V": 22.23, "ωB97M(2)": 22.75}}}, "doses": [{"dose": "RuCl4", "sum": "2 RuCl4(g) → 2 RuCl4*", "steps": [{"step": "RuCl4(g) → RuCl4*", "times": "2", "rev-vdW-DF2": [-6.84, 0.0, 3.7, 3.7, 3.6], "r²SCAN+rVV10": [-7.04, 0.0, 3.3, 3.7, 3.6], "optB88-vdW": [-6.94, 0.0, 3.7, 3.7, 3.6], "RPBE": [-5.5, 0.0, 3.7, 3.7, 3.6]}]}, {"dose": "Al(CH3)2Cl", "sum": "7 [Al(CH3)2Cl]2(g) + 2 RuCl4* → Ru2Al3(s) + 11 Al(CH3)Cl2(g) + 17 CH3(g)", "steps": [{"step": "[Al(CH3)2Cl]2(g) → 2 Al(CH3)2Cl*", "times": "7", "rev-vdW-DF2": [-2.27, 0.0, 4.4, 2.6, 1.0], "r²SCAN+rVV10": [-2.47, 0.0, 4.7, 3.8, 2.2], "optB88-vdW": [-2.25, 0.0, 4.5, 3.0, 1.4], "RPBE": [-0.83, 0.0, 1.1, -0.5, -2.0]}, {"step": "RuCl4* → RuCl3* + Cl*", "times": "2", "rev-vdW-DF2": [-0.22, 0.53, 7.6, 8.6, 9.2], "r²SCAN+rVV10": [0.02, 0.57, 7.1, 8.2, 8.9], "optB88-vdW": [-0.29, 0.47, 8.2, 9.1, 9.7], "RPBE": [-0.48, 0.47, 8.2, 9.0, 9.7], "bonds_at_the_saddle": "Ru–Cl 3.03 Å", "log10_prefactor": 13.2}, {"step": "Al(CH3)2Cl* → Al(CH3)2* + Cl*", "times": "3", "rev-vdW-DF2": [0.54, 0.54, 7.4, 8.4, 9.1], "r²SCAN+rVV10": [0.68, 0.68, 6.0, 7.2, 8.1], "optB88-vdW": [0.52, 0.52, 7.7, 8.7, 9.3], "RPBE": [0.38, 0.46, 8.2, 9.1, 9.7], "bonds_at_the_saddle": "Al–Cl 3.73 Å", "log10_prefactor": 13.2}, {"step": "RuCl3* → RuCl2* + Cl*", "times": "2", "rev-vdW-DF2": [-0.58, 0.01, 12.2, 12.2, 12.3], "r²SCAN+rVV10": [-0.52, 0.05, 11.8, 11.9, 12.0], "optB88-vdW": [-0.6, 0.01, 12.3, 12.3, 12.3], "RPBE": [-0.74, 0.0, 12.5, 12.5, 12.5], "bonds_at_the_saddle": "Ru–Cl 3.19 Å", "log10_prefactor": 12.4}, {"step": "Al(CH3)2* → Al(CH3)* + CH3*", "times": "3", "rev-vdW-DF2": [0.34, 0.6, 6.4, 7.4, 8.2], "r²SCAN+rVV10": [0.66, 0.93, 2.8, 4.5, 5.7], "optB88-vdW": [0.33, 0.55, 6.9, 7.9, 8.6], "RPBE": [0.27, 0.68, 5.5, 6.7, 7.6], "bonds_at_the_saddle": "Al–C 3.56 Å", "log10_prefactor": 12.7}, {"step": "RuCl2* → RuCl* + Cl*", "times": "2", "rev-vdW-DF2": [-0.54, 0.31, 9.3, 9.9, 10.3], "r²SCAN+rVV10": [-0.35, 0.48, 7.6, 8.5, 9.1], "optB88-vdW": [-0.6, 0.27, 9.8, 10.3, 10.7], "RPBE": [-0.8, 0.27, 9.8, 10.3, 10.6], "bonds_at_the_saddle": "Ru–Cl 3.13 Å", "log10_prefactor": 12.7}, {"step": "Al(CH3)* → Al* + CH3*", "times": "3", "rev-vdW-DF2": [-0.21, 0.18, 10.7, 11.0, 11.3], "r²SCAN+rVV10": [-0.04, 0.4, 8.4, 9.1, 9.6], "optB88-vdW": [-0.28, 0.11, 11.5, 11.7, 11.8], "RPBE": [-0.32, 0.21, 10.4, 10.8, 11.1], "bonds_at_the_saddle": "Al–C 2.97 Å", "log10_prefactor": 12.7}, {"step": "RuCl* → Ru* + Cl*", "times": "2", "rev-vdW-DF2": [0.06, 0.56, 6.5, 7.5, 8.3], "r²SCAN+rVV10": [0.13, 0.62, 5.9, 7.0, 7.8], "optB88-vdW": [0.0, 0.53, 6.9, 7.8, 8.5], "RPBE": [0.06, 0.64, 5.6, 6.8, 7.6], "bonds_at_the_saddle": "Ru–Cl 3.09 Å", "log10_prefactor": 12.5}, {"step": "Al(CH3)2Cl* + Cl* → Al(CH3)2Cl2*", "times": "11", "rev-vdW-DF2": [0.12, 0.15, 10.2, 10.5, 10.7], "r²SCAN+rVV10": [0.02, 0.15, 10.2, 10.5, 10.7], "optB88-vdW": [0.19, 0.19, 9.6, 10.1, 10.4], "RPBE": [0.4, 0.4, 7.4, 8.2, 8.8], "bonds_at_the_saddle": "Al–Cl 3.49 Å", "log10_prefactor": 11.8}, {"step": "Al(CH3)2Cl2* → Al(CH3)Cl2* + CH3*", "times": "11", "rev-vdW-DF2": [-0.18, 0.39, 10.0, 10.8, 11.2], "r²SCAN+rVV10": [0.0, 0.55, 8.3, 9.3, 10.0], "optB88-vdW": [-0.29, 0.3, 11.0, 11.6, 11.9], "RPBE": [-0.49, 0.23, 11.8, 12.2, 12.5], "bonds_at_the_saddle": "Al–C 3.68 Å", "log10_prefactor": 14.2}, {"step": "Al(CH3)Cl2* → Al(CH3)Cl2(g)", "times": "11", "rev-vdW-DF2": [2.19, 2.19, -4.9, -1.0, 1.8], "r²SCAN+rVV10": [2.31, 2.31, -6.1, -2.0, 0.9], "optB88-vdW": [2.25, 2.25, -5.4, -1.4, 1.4], "RPBE": [1.35, 1.35, 4.1, 6.5, 8.1], "log10_prefactor": 18.3}, {"step": "CH3* → CH3(g)", "times": "17", "rev-vdW-DF2": [2.35, 2.35, -8.4, -4.3, -1.4], "r²SCAN+rVV10": [2.12, 2.12, -5.9, -2.2, 0.3], "optB88-vdW": [2.38, 2.38, -8.7, -4.5, -1.6], "RPBE": [2.03, 2.03, -5.0, -1.5, 1.0], "log10_prefactor": 16.4}, {"step": "Ru* → Ru(s)", "times": "2", "reaction_energy_eV": {"rev-vdW-DF2": -1.54, "r²SCAN+rVV10": -1.83, "optB88-vdW": -1.37, "RPBE": -1.11}}, {"step": "Ru(s) + Al* → RuAl(s)", "times": "2", "reaction_energy_eV": {"rev-vdW-DF2": -2.03, "r²SCAN+rVV10": -2.45, "optB88-vdW": -1.98, "RPBE": -2.0}}, {"step": "2 RuAl(s) + Al* → Ru2Al3(s)", "reaction_energy_eV": {"rev-vdW-DF2": -1.61, "r²SCAN+rVV10": -2.03, "optB88-vdW": -1.53, "RPBE": -1.57}}]}]}, "competing_reactions": {"fastest_steps_of_each_reactant_and_ligand": {"RuCl4*": [{"step": "RuCl4* + Al(CH3)2* → Al(CH3)2Cl* + RuCl3*", "rev-vdW-DF2": [-0.76, 0.15, 11.0, 11.3, 11.5], "r²SCAN+rVV10": [-0.66, 0.26, 9.9, 10.3, 10.7], "optB88-vdW": [-0.8, 0.1, 11.6, 11.8, 11.9], "RPBE": [-0.85, 0.36, 8.8, 9.5, 9.9], "bonds_at_the_saddle": "Ru–Cl 2.71 Å, Al–Cl 2.71 Å", "log10_prefactor": 12.6}, {"step": "RuCl4* + Al* → RuCl3* + AlCl*", "note": "Its top is the highest of several saddles.", "rev-vdW-DF2": [-0.12, 0.4, 8.4, 9.2, 9.7], "r²SCAN+rVV10": [0.09, 0.53, 7.1, 8.1, 8.7], "optB88-vdW": [-0.17, 0.37, 8.8, 9.4, 9.9], "RPBE": [-0.24, 0.61, 6.2, 7.3, 8.1], "bonds_at_the_saddle": "Ru–Cl 2.40 Å, Cl–Al 3.25 Å", "log10_prefactor": 12.7}, {"step": "RuCl4* → RuCl3* + Cl*", "values": "as above"}, {"step": "RuCl4* → RuCl4(g)", "rev-vdW-DF2": [6.84, 6.84, -53.9, -41.4, -32.6], "r²SCAN+rVV10": [7.04, 7.04, -56.1, -43.2, -34.1], "optB88-vdW": [6.94, 6.94, -55.0, -42.3, -33.4], "RPBE": [5.5, 5.5, -39.6, -29.6, -22.6], "log10_prefactor": 18.7}], "Al(CH3)2Cl*": [{"step": "Al(CH3)2Cl* → Al(CH3)2* + Cl*", "values": "as above"}, {"step": "Al(CH3)2Cl* → Al(CH3)Cl* + CH3*", "rev-vdW-DF2": [0.43, 0.88, 3.9, 5.6, 6.7], "r²SCAN+rVV10": [0.64, 1.2, 0.5, 2.7, 4.3], "optB88-vdW": [0.36, 0.81, 4.7, 6.2, 7.2], "RPBE": [0.23, 0.79, 4.9, 6.4, 7.4], "bonds_at_the_saddle": "Al–C 3.41 Å", "log10_prefactor": 13.3}, {"step": "RuCl4* + Al(CH3)2Cl* → Al(CH3)2Cl2* + RuCl3*", "note": "In DFT further bonds parted beyond its top.", "rev-vdW-DF2": [-0.1, 0.75, 3.9, 5.3, 6.4], "r²SCAN+rVV10": [0.03, 0.67, 4.8, 6.0, 6.9], "optB88-vdW": [-0.1, 0.71, 4.4, 5.7, 6.7], "RPBE": [-0.08, 1.13, -0.1, 2.0, 3.5], "bonds_at_the_saddle": "Ru–Cl 2.99 Å, Al–Cl 3.58 Å", "log10_prefactor": 12.0}, {"step": "Al(CH3)2Cl* → Al(CH3)2Cl(g)", "rev-vdW-DF2": [1.77, 1.77, 0.4, 3.6, 5.7], "r²SCAN+rVV10": [1.95, 1.95, -1.5, 2.0, 4.4], "optB88-vdW": [1.79, 1.79, 0.3, 3.4, 5.6], "RPBE": [0.88, 0.88, 9.9, 11.4, 12.4], "log10_prefactor": 19.2}], "H2*": [{"step": "H2* → H2(g)", "rev-vdW-DF2": [0.05, 0.05, 11.7, 11.7, 11.6], "r²SCAN+rVV10": [0.04, 0.04, 11.8, 11.7, 11.6], "optB88-vdW": [0.06, 0.06, 11.6, 11.6, 11.5], "RPBE": [-0.01, 0.0, 12.3, 12.1, 12.0], "log10_prefactor": 12.1}, {"step": "H2* → 2 H*", "rev-vdW-DF2": [-0.34, 0.86, 1.5, 2.9, 3.9], "r²SCAN+rVV10": [-0.15, 0.84, 1.6, 3.0, 4.0], "optB88-vdW": [-0.44, 0.91, 0.9, 2.4, 3.4], "RPBE": [-0.33, 0.98, 0.2, 1.8, 3.0], "bonds_at_the_saddle": "H–H 1.11 Å", "log10_prefactor": 10.4}, {"step": "H2* + Cl* → HCl* + H*", "note": "Its top isn't a converged saddle, but is held where a learned potential's was.", "rev-vdW-DF2": [1.49, 1.49, -4.9, -2.1, -0.2], "r²SCAN+rVV10": [1.58, 1.58, -5.8, -2.9, -0.8], "optB88-vdW": [1.54, 1.54, -5.4, -2.5, -0.5], "RPBE": [1.49, 1.49, -4.9, -2.1, -0.2], "log10_prefactor": 11.0}], "CH3*": [{"step": "CH3* → CH2* + H*", "rev-vdW-DF2": [0.78, 1.94, -7.1, -3.8, -1.4], "r²SCAN+rVV10": [1.02, 2.0, -7.7, -4.3, -1.8], "optB88-vdW": [0.7, 2.04, -8.2, -4.7, -2.2], "RPBE": [0.83, 2.09, -8.7, -5.1, -2.5], "bonds_at_the_saddle": "C–H 1.45 Å", "log10_prefactor": 13.3}, {"step": "CH3* → CH3(g)", "values": "as above"}]}, "the_precursor_alone": {"about": "One dose and purge of the precursor on the clean face at 400 °C, in rev-vdW-DF2's simulation.", "gases_given_off_less_taken_up_per_nm2": {"Cl2(g)": 12, "RuCl4(g)": -8.4, "AlCl3(g)": 0.18, "RuCl3(g)": 0.031}, "left_on_each_nm2": {"Cl*": 6.7, "AlCl3*": 0.73}, "doubt": "For its gases to leave at 400 °C, the model's crowding has to weaken their binding: Cl2's by at least 3.4 eV. On a real face they may stay, or react in another way.", "one_of_its_routes": "RuCl4(g) → Ru(s) + 2 Cl2(g)", "steps": [{"step": "RuCl4(g) → RuCl4*", "values": "as above"}, {"step": "RuCl4* → RuCl3* + Cl*", "values": "as above"}, {"step": "RuCl3* → RuCl2* + Cl*", "values": "as above"}, {"step": "RuCl2* → RuCl* + Cl*", "values": "as above"}, {"step": "RuCl* → Ru* + Cl*", "values": "as above"}, {"step": "2 Cl* → Cl2(g)", "times": "2", "note": "No minimum was found for Cl2*, whose pieces stand for it.", "rev-vdW-DF2": [5.58, 5.58, -44.2, -34.0, -26.8], "r²SCAN+rVV10": [5.79, 5.79, -46.3, -35.7, -28.3], "optB88-vdW": [5.75, 5.75, -46.0, -35.4, -28.1], "RPBE": [5.23, 5.23, -40.5, -30.9, -24.2], "log10_prefactor": 15.1}, {"step": "Ru* → Ru(s)", "values": "as above"}]}, "by_thermodynamics": {"about": "Each reactant's most favourable overall reaction by itself or with the film, whatever its rate, among the calculated solids and this network's gases, by rev-vdW-DF2's free energy at 300 °C.", "RuCl4": {"reaction": "4/3 RuAl(s) + RuCl4(g) → 4/3 AlCl3(s) + 7/3 Ru(s)", "electronic energy, and free energy at 200, 300 and 400 °C with each gas at 1 bar, in eV": {"rev-vdW-DF2": [-5.93, -4.76, -4.53, -4.3], "r²SCAN+rVV10": [-6.05, -4.88, -4.65, -4.42], "optB88-vdW": [-6.16, -4.99, -4.76, -4.54], "RPBE": [-4.02, -2.85, -2.62, -2.4]}, "agreement": "The functionals agree on the sign at 300 °C, where they differ by up to 2.14 eV, or 52% of its mean size."}, "Al(CH3)2Cl": {"reaction": "4/3 RuAl(s) + Al(CH3)2Cl(g) → 2/3 Ru2Al3(s) + 1/3 AlCl3(s) + 1/2 C(s) + 3/2 CH4(g)", "electronic energy, and free energy at 200, 300 and 400 °C with each gas at 1 bar, in eV": {"rev-vdW-DF2": [-1.63, -1.45, -1.41, -1.38], "r²SCAN+rVV10": [-1.81, -1.62, -1.59, -1.55], "optB88-vdW": [-1.58, -1.39, -1.36, -1.32], "RPBE": [-1.16, -0.98, -0.95, -0.91]}, "agreement": "The functionals agree on the sign at 300 °C, where they differ by up to 0.64 eV, or 48% of its mean size."}, "H2": "none"}, "decomposition_in_the_gas": {"method": "Single points in Gaussian bases in our DFT code, on PBE0-D3(BJ) structures, for the single steps that a search with the learned potential OrbMol-v2 found likeliest. Saddles have transition-state theory's rates, and bonds that break without one a ceiling, from rejoining at every collision. The rates are for 10 Pa of the vapour in 100 Pa of N2, and are forward ones alone, so less is lost where the products rejoin. Surfaces, chains and routes of several steps aren't counted, and can be far faster. Against 5 measured rates of silanes' and aluminium alkyls' eliminations at high pressure, the rates were off by a mean factor of 18.1 in ωB97M-V, 19.8 in PBE0-D3(BJ) and 86.0 in r²SCAN-D4. As free-energy barriers, in ωB97M-V, 8 differences between them of over 0.2 eV (0.68 on average) were 29% off, and 100% had the right sign. So ωB97M-V missed our pass mark (tenfold, with differences under 50% off and 85% right in sign). No transition metal's rate was checked, nor the slowing at low pressure. These rates aren't in the simulation.", "RuCl4": {"fastest_at_400_°C": "RuCl4 → RuCl3 + Cl", "doubts": ["Some of these results are doubtful; see the notes after them."], "log10 of a ceiling on the calculated channels' forward rate per second at 200, 300 and 400 °C": {"ωB97M-V": [-10.2, -6.2, -3.5], "PBE0-D3(BJ)": [-10.6, -6.5, -3.8], "r²SCAN-D4": [-12.3, -7.9, -4.9], "ωB97M(2)": [-12.5, -8.1, -5.0], "CCSD(T)": [-9.8, -5.9, -3.2]}, "notes_on_the_results": {"doubts": ["The fastest channel, RuCl4 → RuCl3 + Cl, needs a change of spin, so its real rate may be lower by many powers of ten."]}}, "Al(CH3)2Cl": {"fastest_at_400_°C": "Al(CH3)2Cl → Al(CH3)Cl + CH3", "doubts": ["Some of these results are doubtful; see the notes after them."], "log10 of a ceiling on the calculated channels' forward rate per second at 200, 300 and 400 °C": {"ωB97M-V": [-21.8, -14.8, -9.9], "PBE0-D3(BJ)": [-19.4, -12.7, -8.2], "r²SCAN-D4": [-18.0, -11.5, -7.2], "ωB97M(2)": [-21.3, -14.4, -9.6], "CCSD(T)": [-20.6, -13.8, -9.1]}, "notes_on_the_results": {"doubts": ["The splitting of Al2(CH3)4Cl2 isn't counted as decomposition. In ωB97M-V, 0.942% of the formula units in 10 Pa are single Al(CH3)2Cl at 100 °C, and 100% at 400 °C. The total lacks their reactions with each other, and the oligomers' own channels."]}}, "H2": {"fastest_at_400_°C": "H2 → 2 H", "log10 of a ceiling on the calculated channels' forward rate per second at 200, 300 and 400 °C": {"ωB97M-V": [-39.8, -31.6, -25.8], "PBE0-D3(BJ)": [-38.0, -30.1, -24.5], "r²SCAN-D4": [-39.4, -31.3, -25.6], "ωB97M(2)": [-39.8, -31.6, -25.8], "CCSD(T)": [-40.2, -31.9, -26.1]}}}}, "simulated_growth": {"about": "Simulated every 25 °C. Growth is the metal's atoms a nm² in the last cycle, and counts from 0.15. It's unlimited, as in chemical vapour deposition, if it's over 30 or if a dose of the precursor by itself still deposits over a quarter as much after 200 to 1,900 s of it, on the shared steps, which lack any traps or routes that this cycle's add. That deposit may then still be changing, by tenfold or more. What one reactant deposits otherwise is named at about that share, and etching is a net loss of the metal. Such rates assume an endless supply of gas. Self-limited growth needn't be saturated, since the cycle may clear the residues that stop a reactant by itself. A window is where growth is self-limited, the metal's share of the deposit is within 9 at.% of the film's, the precursor doesn't go on depositing with its residues, and no foreign solid is named. One is named only if it's favoured at the end of every dose (in unlimited growth, of the precursor's), among the elements and the incomplete set of compounds, nearly all binary, that were calculated. The face also has to hold over one atom a nm² of each of its foreign elements, even if only in whole ligands, so a solid may be favoured within a window too. Of several, the one that gains most for each of its atoms is named, though another may be more stable. Wherever growth passed those tests as self-limited, up to five cycles were also run with the precursor's dose 100 times as long, and likewise with that of any co-reactant with Al or Zn. The precursor's part of a deposit is its metal, and that co-reactant's is all the rest. Unless that part was then under 4.5 atoms a nm², or under 7.5 times the usual growth, whole runs followed with the dose 10 and 100 times as long, and one that swings gives its mean. A rise from one length to the next is steep if each usual dose's length adds over 0.15 atoms a nm², and over a quarter of the usual growth. Growth doesn't count as self-limited where that part passes 45 atoms a nm² (80 for the precursor on a metal, with a co-reactant of Si or B, or with one of Al or Zn where the precursor alone deposits under 0.15) with or after a steep rise, even if it then levels off. Where the hundredfold dose gave under 45, but over 13.5 and over 22.5 times the usual growth, a dose 1,000 times as long was run too, which counts only if its own rise is steep. All those runs start from the clean face, which a longer dose can poison sooner, so a rise can be missed. The amounts are given up to 400 °C, and not for the further runs. All four functionals put every checked deposition from a halide, a carbonyl or RuO4 too far uphill, by about half of its enthalpy's mean size, so a lack of growth, or etching, may be false even where they agree.", "doubt": "Any metal from the precursor by itself grows at this compound face's rates, though it would soon cover the face, so such growth may be false. RuCl3 (which is assumed to be as volatile as RuI3) leaves as fast as its vapour pressure in the model allows at 400 to 600 °C in rev-vdW-DF2; 350 to 600 °C in r²SCAN+rVV10; 425 to 650 °C in optB88-vdW. That rate is an upper bound, and the pressure can be several powers of ten off, so any etching, onset or end of growth there is unsure. Each functional takes free RuCl4 at its own lowest spin, with 0 unpaired electrons in rev-vdW-DF2, but 4 in r²SCAN+rVV10. On the face they all began from rev-vdW-DF2's spin, so one that favours another may bind it too weakly, by up to several tenths of an eV. In rev-vdW-DF2 at 300 °C more of the metal goes into Ru2Al3 than into RuAl. It counts as the film because the whole deposit is within 9 at.% of its composition. In rev-vdW-DF2 at 325 to 400 °C a dose converts or removes nearly all of the main solid in the one layer within reach, so with a deeper reach it might go on. Whether rev-vdW-DF2 has a window rests on which adsorbates are assumed to crowd each other.", "rev-vdW-DF2": {"outcomes": {"50 °C": "no growth of RuAl, with solid AlCl3 favoured", "75 to 100 °C": "no growth of RuAl", "125 °C": "no growth of RuAl, with solid C favoured", "150 to 200 °C": "self-limited growth, off the film's composition, with solid C favoured", "225 to 275 °C": "self-limited growth, off the film's composition", "300 °C": "self-limited growth", "325 to 375 °C": "unlimited growth, off the film's composition; a dose converts or removes nearly all of the main solid within reach, so the amounts may depend on that assumed depth", "400 to 425 °C": "unlimited growth, off the film's composition, with solid C favoured; a dose converts or removes nearly all of the main solid within reach, so the amounts may depend on that assumed depth", "450 °C": "unlimited growth, off the film's composition, with solid C favoured", "475 to 650 °C": "unlimited growth, off the film's composition"}, "°C": [100, 150, 200, 250, 300, 350, 400], "Ru in a cycle": [0, 3.7, 3.4, 3.4, 3.9, 4.5, 8.7], "Al in a cycle": [0, 0, 0, 0.27, 5.3, 9.2, 18], "Ru from the precursor alone": [0, 0, 0.0052, 0.14, 0.86, 2.3, 6.3], "at_125_°C_where_the_cycles_give_no_growth": {"left_on_each_nm2": {"RuCl4*": 3.8, "Al(CH3)2Cl2*": 2.4}, "most_limiting_step": "Al(CH3)2Cl2* → Al(CH3)Cl2* + CH3*, in the dose and purge of Al(CH3)2Cl. Its barrier on the bare face is 0.39 eV. Made ten times faster both ways, it raises the growth a few cycles later from 0.038 to 0.19, the most of 11 tried that pile up no residue. Over the last 20 of 200 more cycles the mean growth is 0.19 with that haste, and 0.038 without."}}, "r²SCAN+rVV10": {"outcomes": {"50 °C": "no growth of RuAl, with solid AlCl3 favoured", "75 to 100 °C": "no growth of RuAl", "125 to 150 °C": "no growth of RuAl, with solid C favoured", "175 to 225 °C": "self-limited growth, off the film's composition, with solid C favoured", "250 °C": "self-limited growth, off the film's composition", "275 °C": "growth, off the film's composition; the deposit rises steeply with a longer dose of Al(CH3)2Cl, to several layers", "300 to 350 °C": "growth, off the film's composition; a dose converts or removes nearly all of the main solid within reach, so the amounts may depend on that assumed depth; the co-reactant by itself, from the clean face, goes on depositing its own metal", "375 to 650 °C": "the cycles deposit an excess of the co-reactant's metal, off the film's composition; a dose converts or removes nearly all of the main solid within reach, so the amounts may depend on that assumed depth; the co-reactant by itself, from the clean face, goes on depositing its own metal"}, "°C": [100, 150, 200, 250, 300, 350, 400], "Ru in a cycle": [0, 0.032, 3.1, 3.5, 3.8, 6.4, 8.9], "Al in a cycle": [0, 0, 0, 0.26, 6.6, 26, 130], "Ru from the precursor alone": [0, 0, 0, 0, 0.01, 0.14, 0.78], "atoms from Al(CH3)2Cl alone, in one dose after a long exposure of the clean face": [0, 0, 0.0092, 0.12, 2.1, 20, 90], "atoms a nm² in a cycle with longer doses of Al(CH3)2Cl": {"275 °C, where a longer dose's amounts are still changing": {"times as long": [1, 10, 100], "Ru": [3.7, 4.2, 3.7], "Al": [1.6, 11, 53]}}, "at_150_°C_where_the_cycles_give_no_growth": {"left_on_each_nm2": {"RuCl4*": 3.7, "Al(CH3)2Cl2*": 2.4}, "most_limiting_step": "Al(CH3)2Cl2* → Al(CH3)Cl2* + CH3*, in the dose and purge of Al(CH3)2Cl. Its barrier on the bare face is 0.55 eV. Made ten times faster both ways, it raises the growth a few cycles later from 0.032 to 0.25, the most of 11 tried that pile up no residue. Over the last 20 of 200 more cycles the mean growth is 0.25 with that haste, and 0.032 without."}}, "optB88-vdW": {"outcomes": {"50 °C": "no growth of RuAl, with solid AlCl3 favoured", "75 °C": "self-limited growth, off the film's composition", "100 °C": "no growth of RuAl, with solid C favoured", "125 to 200 °C": "self-limited growth, off the film's composition, with solid C favoured", "225 to 250 °C": "self-limited growth, off the film's composition", "300 to 400 °C": "unlimited growth, off the film's composition; a dose converts or removes nearly all of the main solid within reach, so the amounts may depend on that assumed depth", "425 °C": "unlimited growth, off the film's composition, with solid C favoured; a dose converts or removes nearly all of the main solid within reach, so the amounts may depend on that assumed depth", "450 to 500 °C": "unlimited growth, off the film's composition, with solid C favoured", "525 to 650 °C": "unlimited growth, off the film's composition"}, "°C": [100, 150, 200, 250, 300, 350, 400], "Ru in a cycle": [0.01, 3.7, 3.2, 3.1, 3.6, 4.3, 7.8], "Al in a cycle": [0, 0, 0, 0.52, 5.3, 8.6, 16], "Ru from the precursor alone": [0, 0, 0.0058, 0.14, 1.1, 2.1, 5.0], "at_50_°C_where_the_cycles_give_no_growth": {"left_on_each_nm2": {"RuCl4*": 4.5, "Al(CH3)2Cl2*": 2.4}, "most_limiting_step": "Al(CH3)2Cl2* → Al(CH3)Cl2* + CH3*, in the dose and purge of H2. Its barrier on the bare face is 0.30 eV. Made ten times faster both ways, it raises the growth a few cycles later from 9.1e-06 to 3.4e-05, the most of 11 tried that pile up no residue. Over the last 20 of 200 more cycles the mean growth is 4.6e-05 with that haste, and 9.1e-06 without."}}, "RPBE": {"outcomes": {"50 to 225 °C": "self-limited growth, off the film's composition", "275 to 350 °C": "growth, off the film's composition; a dose converts or removes nearly all of the main solid within reach, so the amounts may depend on that assumed depth; the co-reactant by itself, from the clean face, goes on depositing its own metal", "375 to 450 °C": "the cycles deposit an excess of the co-reactant's metal, off the film's composition; a dose converts or removes nearly all of the main solid within reach, so the amounts may depend on that assumed depth; the co-reactant by itself, from the clean face, goes on depositing its own metal", "475 °C": "unlimited growth, off the film's composition; a dose converts or removes nearly all of the main solid within reach, so the amounts may depend on that assumed depth; the co-reactant by itself, from the clean face, goes on depositing its own metal", "500 °C": "unlimited growth, off the film's composition; a dose converts or removes nearly all of the main solid within reach, so the amounts may depend on that assumed depth", "525 to 650 °C": "unlimited growth, off the film's composition"}, "°C": [100, 150, 200, 250, 300, 350, 400], "Ru in a cycle": [3.4, 2.6, 2.2, 1.9, 2.1, 5.1, 7.9], "Al in a cycle": [0, 0, 0.036, 1.9, 5.5, 26, 88], "Ru from the precursor alone": [0, 0, 0.15, 0.036, -0.011, 0, 0.1], "atoms from Al(CH3)2Cl alone, in one dose after a long exposure of the clean face": [0, 0, 0.017, 0.16, 2.5, 23, 97], "atoms a nm² in a cycle with longer doses of Al(CH3)2Cl": {"250 °C": {"times as long": [1, 10, 100], "Ru": [1.9, 2.0, 4.2], "Al": [1.9, 4.8, 20]}}}, "rev-vdW-DF2, if every adsorbate crowds every other": {"50 °C": "no growth of RuAl, with solid AlCl3 favoured", "75 to 225 °C": "no growth of RuAl", "250 to 325 °C": "unlimited growth, off the film's composition", "350 to 525 °C": "unlimited growth, off the film's composition; the co-reactant by itself, from the clean face, goes on depositing its own metal", "550 to 650 °C": "unlimited growth, off the film's composition"}, "rev-vdW-DF2, if a metal atom can join or leave the film with one halogen, as at a kink": {"50 °C": "no growth of RuAl, with solid AlCl3 favoured", "75 to 100 °C": "no growth of RuAl", "125 °C": "no growth of RuAl, with solid C favoured", "150 to 200 °C": "self-limited growth, off the film's composition, with solid C favoured", "225 to 275 °C": "self-limited growth, off the film's composition", "300 °C": "unlimited growth", "325 to 375 °C": "unlimited growth, off the film's composition; a dose converts or removes nearly all of the main solid within reach, so the amounts may depend on that assumed depth", "400 °C": "unlimited growth, off the film's composition, with solid C favoured; a dose converts or removes nearly all of the main solid within reach, so the amounts may depend on that assumed depth", "425 to 450 °C": "unlimited growth, off the film's composition, with solid C favoured", "475 to 650 °C": "unlimited growth, off the film's composition"}}, "one_simulated_cycle": {"about": "Cycle 11 of rev-vdW-DF2's simulation at 300 °C, on each nm². Only the largest amounts are given.", "doses": [{"dose": "RuCl4", "gases_given_off_less_taken_up": {"RuCl4(g)": -3.9, "Cl2(g)": 2.5, "CH3(g)": 1.1, "HCl(g)": 0.011}, "left_after_its_purge": {"Cl*": 3.8, "RuCl4*": 1.8, "AlCl3*": 0.65}, "change_in_solids": {"RuAl(s)": 6.3, "Ru2Al3(s)": -2.2, "Ru(s)": 0.36, "RuAl2(s)": -0.15}}, {"dose": "Al(CH3)2Cl", "gases_given_off_less_taken_up": {"Al(CH3)2Cl(g)": -13000, "Al(CH3)Cl2(g)": 6400, "Al(CH3)3(g)": 6400, "[Al(CH3)2Cl]2(g)": -120, "CH3(g)": 26, "AlH(CH3)2(g)": 0.21, "AlCl3(g)": 0.039}, "left_after_its_purge": {"Cl*": 2.5, "CH3*": 1.4}, "change_in_solids": {"RuAl(s)": -5.4, "Ru2Al3(s)": 3.7, "Ru(s)": -0.36, "RuAl2(s)": 0.24}}, {"dose": "H2", "gases_given_off_less_taken_up": {"Al(CH3)2Cl(g)": 0.076, "H2(g)": -0.035, "CH3(g)": 0.03, "CH4(g)": 0.024, "C2H2(g)": 0.0097, "Al(CH3)3(g)": 0.0093, "C2H4(g)": 0.0078}, "left_after_its_purge": {"Cl*": 2.5, "CH3*": 1.1}, "change_in_solids": {"RuAl(s)": 0.17, "Ru2Al3(s)": -0.083}}]}, "simulated_window_up_to_400_°C": {"rev-vdW-DF2": "300 °C", "r²SCAN+rVV10": "none", "optB88-vdW": "275 °C", "RPBE": "250 °C", "agreement": "The functionals disagree on whether there is one.", "rev-vdW-DF2, if every adsorbate crowds every other": "none", "rev-vdW-DF2, if the steps whose tops weren't found have no barrier": "300 °C", "rev-vdW-DF2, if a metal atom can join or leave the film with one halogen, as at a kink": "none", "solids_within_a_cycle": "At 300 °C rev-vdW-DF2 favours solid C after Al(CH3)2Cl, by 1.01 eV an atom; and C after H2, by 0.80 eV an atom. The model keeps such atoms on top, for another dose to remove, so a real film may be less pure, or that solid.", "self-limited growth, without the window's other conditions": {"rev-vdW-DF2": "150 to 300 °C", "r²SCAN+rVV10": "175 to 250 °C", "optB88-vdW": "75 and 125 to 275 °C", "RPBE": "50 to 250 °C"}}}